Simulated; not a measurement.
{"property": "core-level binding energies and their shifts (XPS)", "molecule": "TiF4", "molecule_name": "titanium tetrafluoride", "structure_from": "One conformer of a single free molecule, which r²SCAN+rVV10 in our DFT code relaxed from the learned potential OrbMol's. Some such vapours are largely dimers, and some of these compounds may never have been made.", "series": ["Core levels of compounds of Ti, as free molecules, changing the ligands", "Core levels of the compounds MF4, as free molecules, changing the central atom M"], "definition": "A binding energy is the energy that takes one electron out of that atom's core shell, with the other electrons relaxed and the nuclei held, as in the main line of an X-ray photoelectron spectrum (XPS). It counts from the vacuum level. A shift is this line less the other, so that a positive one is a higher binding energy. Its initial-state part is the change in the depth of the shell's Kohn–Sham level without a hole, and its final-state part is the rest, which is negative where the hole is better screened. Satellites, multiplets and vibrations are left out.", "method": "Plane-wave PAW DFT in VASP 6.6.1, in r²SCAN, HSE06, RPBE and PBEsol, all on that one structure, with a cutoff of 450 eV, real-space projectors, Gaussian smearing of 0.05 eV and a cube 13 Å wide, with the Coulomb kernel cut off. The PAW files are Ti_sv and F. Each energy is the difference of two self-consistent total energies, with and without the hole (ΔSCF). The hole is spherical and has no spin, and the rest of the core is frozen. The runs have no spin. The electron leaves the molecule. With a hole the bands' fillings are held, with few or no empty bands, so VASP's warnings of too few bands and of their order are expected. The energy is minimised until a step gains under 3 meV, or for at most 40 steps (twice, if those still gain over 30), in PBEsol from the ground state's orbitals, and then in each other functional from the last one's. That aims at the state which grows out of the ground state, though where the hole pulls an empty level down, electrons can drift into it. Charges are Bader's, from critic2, and count the hole's own. They're only a rough guide to a shift, since a hole makes its atom's basin swell, and the border between two atoms of one element moves easily.", "scale": "The calculation gives only differences, so each functional is made to match one measured line of each element, which no shift depends on: Ti 2p3/2 at 453.8 eV from the Fermi level in titanium (as given by the X-Ray Data Booklet), with HSE06 made to match r²SCAN on TiCl4 gas instead; F 1s at 694.31 eV in HF gas (as given by Beach, 1985). ", "known_errors": "Our lab check was on free molecules. r²SCAN missed 90 measured shifts between two gases or two atoms of one by 0.14 eV on average, or 7% of their mean size (HSE06 by 0.16 eV, RPBE by 0.21 eV and PBEsol by 0.17 eV), and by 0.8 at most, and had the right sign in 86 of the 86 of 0.2 eV or more. That met our own marks. A transition metal's own line in a compound is less sure: r²SCAN missed 6 measured shifts of Ti, Cr, Fe and Co between gases by 0.45 eV on average, or 18% (HSE06 by 0.30 eV). The scale of Ti is set in a metallic crystal, and carries over to other materials less well. On such scales r²SCAN's binding energies of gases were off from measurements by -0.1 to +0.1 eV for Sn, -1.2 to -0.3 eV for Ti, -1.1 to -0.3 eV for Cr, +0.3 to +0.4 eV for Fe and +0.2 to +0.9 eV for Co (at most 0.3%), and no other element was tested. A distance between such a line and another element's has that error too, and shifts between like compounds should be surer. On the molecules by which we chose the PAW files, r²SCAN's shifts differed on average from those of all-electron PySCF, whose whole core relaxes, by 0.09 eV for Ti (3%; 3 molecules; 0.10 eV in the final-state part alone) and 0.03 eV for F (3%; 8 molecules; 0.01 eV in the final-state part alone). A line also depends on its structure: bonds 0.02 Å shorter moved one molecule's Hf 4f by 0.22 eV.", "second_code": "PySCF repeated the shifts on the same structures, also with a spherical hole that has no spin, but always in the line's own shell, and with the whole core relaxed. Its r²SCAN has all electrons, scalar relativity (X2C), and Dyall's triple-zeta basis, with its core functions on the hole's atom. That missed 84 of our check's measured shifts by 0.14 eV on average, or 7%, where VASP's r²SCAN missed them by 0.13.", "lines": [{"line": "Ti 2p3/2", "atom": "Ti1", "which_is": "Ti bonded to 4 F", "atoms_like_it_with_itself": 1, "bond_lengths_ang": {"F": [1.75, 1.75, 1.75, 1.75]}, "binding_energy_eV": {"r²SCAN": 467.37, "HSE06": 467.63, "RPBE": 466.92, "PBEsol": 466.94}, "shifts": [{"from": "free TiCl4's Ti bonded to 4 Cl", "eV": {"r²SCAN": 2.41, "HSE06": 2.68, "RPBE": 2.32, "PBEsol": 2.39}, "initial-state_part_in_r²SCAN_eV": 0.5, "final-state_part_in_r²SCAN_eV": 1.91}], "that_shift_in_PySCF": {"eV": {"r²SCAN": null}, "why_null": {"r²SCAN": "The other gas has no result."}}, "in_r²SCAN": {"bader_charge_without_and_with_the_hole_e": [2.39, 2.29]}}, {"line": "F 1s", "atom": "F2", "which_is": "F bonded to Ti", "atoms_like_it_with_itself": 4, "bond_lengths_ang": {"Ti": [1.75]}, "binding_energy_eV": {"r²SCAN": 692.82, "HSE06": 692.85, "RPBE": 692.62, "PBEsol": 692.81}, "shifts": [{"from": "free HF's F bonded to H", "eV": {"r²SCAN": -1.49, "HSE06": -1.46, "RPBE": -1.69, "PBEsol": -1.5}, "initial-state_part_in_r²SCAN_eV": 0.81, "final-state_part_in_r²SCAN_eV": -2.3}], "that_shift_in_PySCF": {"eV": {"r²SCAN": -1.46}}, "in_r²SCAN": {"bader_charge_without_and_with_the_hole_e": [-0.6, 0.08]}}], "agreement_of_the_functionals": {"shifts_whose_sign_they_agree_on": 2, "shifts_whose_sign_they_disagree_on": 0, "their_mean_span": "0.30 eV, or 15% of the shifts' mean size"}, "structure": {"about": "In Å. The atoms with lines are numbered.", "atoms": ["Ti1 0.00 0.00 0.00", "F2 0.13 1.21 -1.25", "F -1.68 -0.44 0.22", "F 0.63 0.64 1.50", "F 0.92 -1.42 -0.46"]}, "run_times": ["a molecule's ground state and core hole in PySCF, in r²SCAN, 2 runs (5 atoms): 63 to 145 s each on 16 vCPUs (AMD EPYC, Intel Xeon)."]}